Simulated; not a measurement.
{"material": "amorphous Al₀.₆Hf₀.₄O₁.₂₄N₀.₃₁ on SiGe₃", "family": "amorphous insulators on silicon, germanium and other cubic channels", "design": {"channel": "SiGe3", "host": "Al", "guest": "Hf", "share": 0.4, "nitrogen": 0.2}, "what": "one periodic stack of amorphous Al₀.₆Hf₀.₄O₁.₂₄N₀.₃₁ and SiGe₃(001), with two interfaces", "formula": "Al33Hf22Ge64N21O78Si24", "method": "A stack is periodic, with two abrupt interfaces on SiGe₃(001), and has no native oxide, interlayer, hydrogen or fixed charge. The insulator has just enough extra anions to take the electrons of the faces' cut bonds. The channel is an unstrained, ordered cell of eight atoms, and not a random alloy. The insulator was melted and quenched between the faces by the learned potential PET-MAD, with every mass set to 25 u, under restraints that keep the channel whole, its back bonds free of anions, the anions apart and the film unpolarised. Then r²SCAN relaxed it for up to about eight steps at one k-point, with the channel's inner planes held, and lined up the two sides by the potentials at their atoms. The insulator's edges are medians over 6 cells of the glass alone, which PET-MAD quenched and r²SCAN relaxed. They are from PBE0 with 1/ε∞ of exact exchange, in one snapshot of PET-MAD's zero-point and 300 K vibrations. The channel's edges are HSE06's at r²SCAN's lattice, with the valence edge raised as spin–orbit coupling raises r²SCAN's. The code is our DFT code, but for the channel's lattice and spin–orbit shift and the glass's ε∞, which are VASP's.", "check_against_measurements": {"summary": "This method failed its check, against internal photoemission from one group on 12 channels and photoemission from seven groups on silicon. Between channels, a change in the insulator's conduction edge over the channel's valence edge was 0.68 eV off (root mean square), where 0.5 was allowed and predicting no change gives 0.70. A change of insulator was 0.69 eV off for electrons, against 0.64, and 0.87 for holes, against 0.92. Without silica, both were about twice as far off as predicting no change. Against internal photoemission, the conduction edges of insulators other than silica lay 0.5 eV too low on silicon, on average, and 0.5 eV too high on germanium. Barriers for holes were 0.7 eV too high on average, and Al₂O₃'s and HfO₂'s on silicon 0.9 to 2.3 eV too high. Nine of the alloy channels weren't compared, SiGe among them. The channel's gap, which the barrier for electrons subtracts, is unchecked, as are the density, the permittivity and the bonds.", "properties": {}}, "caveats": ["The potential feels no long-range field, and it sets where the ions near the interface end up, and so the interface's dipole. Melting eight pairs again in r²SCAN moved their mean barriers by up to 0.7 eV, and the standard errors leave that out.", "A stack has a gap if r²SCAN gives it over 0.3 eV at its one k-point. The others are averaged in, and the mean is unsound if they are the majority.", "By our own rule, a cell is partly crystallised if its cations' strongest Bragg peak is over half a perfect crystal's. Glassy ones have 0.15 to 0.4 of it, and some lie between.", "The hybrid's gaps of these glasses can miss those of real films by about 2 eV either way. Silica's is 9.9 eV against a measured 8.9 (Afanas'ev and Stesmans, 2000)."], "this_stack": {"electron_barrier_ev": 2.585, "hole_barrier_ev": 2.103, "r2scan_gap_at_one_k_point_ev": 0.55}, "mean_of_all_stacks": {"electron_barrier_ev": 2.036, "hole_barrier_ev": 2.65, "percent_with_a_gap": 90.0}, "partly_crystallised": false, "strongest_bragg_peak_of_the_cations": 0.18, "mean_atom_of_the_channel_faces": {"bonds_to_insulator_anions": 1.812, "bonds_to_insulator_cations": 0.125, "bonds_along_the_face": 0.0, "share_with_under_four_bonds": 0.188}, "largest_force_left_ev_angstrom": 0.142, "quench_ps": 14.1, "structure_from_learned_potential": {"lattice_angstrom": [[11.229, 0.0, 0.0], [0.0, 11.229, 0.0], [0.0, 0.0, 32.226]], "sites_fractional": [["Ge", 0.9946, 0.9862, 0.4268], ["Ge", 0.2648, 0.2889, 0.4371], ["Ge", 0.0287, 0.5203, 0.4527], ["Ge", 0.2281, 0.7341, 0.4331], ["Ge", 0.528, 0.0353, 0.4251], ["Ge", 0.7209, 0.2402, 0.433], ["Ge", 0.4876, 0.5021, 0.429], ["Ge", 0.7672, 0.7843, 0.4421], ["Ge", 0.3586, 0.1307, 0.3929], ["Ge", 0.3643, 0.6282, 0.3871], ["Ge", 0.8702, 0.1313, 0.3902], ["Ge", 0.8805, 0.6222, 0.4007], ["Si", 0.1214, 0.394, 0.394], ["Si", 0.1213, 0.8631, 0.386], ["Si", 0.6242, 0.3823, 0.3884], ["Si", 0.6313, 0.8767, 0.3912], ["Si", 0.2463, 0.9962, 0.349], ["Si", 0.2463, 0.4971, 0.3472], ["Si", 0.7506, 0.0009, 0.3481], ["Si", 0.7545, 0.5055, 0.3509], ["Ge", 0.0051, 0.2578, 0.3506], ["Ge", 0.9907, 0.7417, 0.348], ["Ge", 0.4977, 0.2508, 0.3488], ["Ge", 0.5019, 0.7531, 0.3491], ["Ge", 0.1264, 0.1236, 0.3049], ["Ge", 0.3736, 0.3764, 0.3049], ["Ge", 0.1264, 0.6236, 0.3049], ["Ge", 0.3736, 0.8764, 0.3049], ["Ge", 0.6264, 0.1236, 0.3049], ["Ge", 0.8736, 0.3764, 0.3049], ["Ge", 0.6264, 0.6236, 0.3049], ["Ge", 0.8736, 0.8764, 0.3049], ["Ge", 0.0014, 0.9986, 0.2604], ["Ge", 0.2486, 0.2514, 0.2604], ["Ge", 0.0014, 0.4986, 0.2604], ["Ge", 0.2486, 0.7514, 0.2604], ["Ge", 0.5014, 0.9986, 0.2604], ["Ge", 0.7486, 0.2514, 0.2604], ["Ge", 0.5014, 0.4986, 0.2604], ["Ge", 0.7486, 0.7514, 0.2604], ["Ge", 0.3736, 0.1236, 0.2168], ["Ge", 0.3736, 0.6236, 0.2168], ["Ge", 0.8736, 0.1236, 0.2168], ["Ge", 0.8736, 0.6236, 0.2168], ["Si", 0.1264, 0.3764, 0.2168], ["Si", 0.1264, 0.8764, 0.2168], ["Si", 0.6264, 0.3764, 0.2168], ["Si", 0.6264, 0.8764, 0.2168], ["Si", 0.2486, 0.9986, 0.1742], ["Si", 0.2486, 0.4986, 0.1742], ["Si", 0.7486, 0.9986, 0.1742], ["Si", 0.7486, 0.4986, 0.1742], ["Ge", 0.0014, 0.2514, 0.1742], ["Ge", 0.0014, 0.7514, 0.1742], ["Ge", 0.5014, 0.2514, 0.1742], ["Ge", 0.5014, 0.7514, 0.1742], ["Ge", 0.1264, 0.1236, 0.1307], ["Ge", 0.3736, 0.3764, 0.1307], ["Ge", 0.1264, 0.6236, 0.1307], ["Ge", 0.3736, 0.8764, 0.1307], ["Ge", 0.6264, 0.1236, 0.1307], ["Ge", 0.8736, 0.3764, 0.1307], ["Ge", 0.6264, 0.6236, 0.1307], ["Ge", 0.8736, 0.8764, 0.1307], ["Ge", 0.0005, 0.9975, 0.0831], ["Ge", 0.2492, 0.2475, 0.0864], ["Ge", 0.0106, 0.4922, 0.0864], ["Ge", 0.2448, 0.745, 0.083], ["Ge", 0.501, 0.9998, 0.0885], ["Ge", 0.7508, 0.2432, 0.0844], ["Ge", 0.5008, 0.4986, 0.0838], ["Ge", 0.7555, 0.7422, 0.0866], ["Ge", 0.3726, 0.1167, 0.0448], ["Ge", 0.3582, 0.6034, 0.0368], ["Ge", 0.858, 0.1028, 0.0366], ["Ge", 0.8829, 0.609, 0.0435], ["Si", 0.1282, 0.3663, 0.0413], ["Si", 0.1215, 0.8711, 0.0386], ["Si", 0.6314, 0.3718, 0.0421], ["Si", 0.6226, 0.8703, 0.0495], ["Si", 0.2731, 0.9753, 0.0012], ["Si", 0.2722, 0.438, 0.9919], ["Si", 0.7372, 0.9479, 0.9946], ["Si", 0.7746, 0.4736, 0.0003], ["Ge", 0.9728, 0.2626, 0.001], ["Ge", 0.9662, 0.7612, 0.9967], ["Ge", 0.5025, 0.2424, 0.0006], ["Ge", 0.4765, 0.7664, 0.0076], ["O", 0.1832, 0.905, 0.7817], ["Al", 0.2122, 0.2569, 0.7929], ["Hf", 0.5967, 0.7469, 0.6959], ["N", 0.988, 0.7859, 0.6368], ["O", 0.2772, 0.0307, 0.8432], ["O", 0.8222, 0.1616, 0.6188], ["Hf", 0.6863, 0.7968, 0.8015], ["Al", 0.4943, 0.3096, 0.8152], ["O", 0.7578, 0.757, 0.9056], ["O", 0.0777, 0.1916, 0.8136], ["O", 0.7476, 0.7804, 0.654], ["O", 0.287, 0.2145, 0.9011], ["O", 0.1432, 0.0644, 0.7133], ["Hf", 0.4217, 0.5303, 0.6825], ["O", 0.5259, 0.7261, 0.8321], ["Al", 0.837, 0.0396, 0.7621], ["Al", 0.7447, 0.2885, 0.6407], ["Hf", 0.1196, 0.8387, 0.5948], ["Hf", 0.2793, 0.4013, 0.8856], ["O", 0.8513, 0.1989, 0.7694], ["O", 0.2732, 0.2192, 0.6789], ["O", 0.0068, 0.726, 0.9446], ["O", 0.2202, 0.7079, 0.6245], ["O", 0.8193, 0.4319, 0.6454], ["Hf", 0.9427, 0.9894, 0.5161], ["Al", 0.448, 0.5929, 0.8434], ["O", 0.132, 0.4487, 0.8622], ["Hf", 0.1639, 0.7129, 0.7717], ["Hf", 0.6387, 0.5248, 0.6107], ["O", 0.4809, 0.1272, 0.7234], ["O", 0.0234, 0.2063, 0.9508], ["O", 0.0606, 0.8094, 0.7225], ["O", 0.4445, 0.8506, 0.6139], ["O", 0.7556, 0.7961, 0.7384], ["Al", 0.3304, 0.8713, 0.5112], ["O", 0.386, 0.5367, 0.8874], ["O", 0.4334, 0.4829, 0.7429], ["Al", 0.3112, 0.4697, 0.7776], ["O", 0.6109, 0.5727, 0.6702], ["Hf", 0.9061, 0.1347, 0.9029], ["O", 0.4575, 0.7901, 0.5275], ["Hf", 0.7328, 0.2806, 0.5347], ["Hf", 0.2696, 0.4405, 0.5967], ["O", 0.2634, 0.4543, 0.662], ["O", 0.8559, 0.7807, 0.8256], ["Hf", 0.4287, 0.4434, 0.51], ["O", 0.7795, 0.3126, 0.4769], ["N", 0.371, 0.3006, 0.5927], ["Hf", 0.1016, 0.6653, 0.671], ["O", 0.0757, 0.8347, 0.8577], ["O", 0.4263, 0.7025, 0.6877], ["O", 0.3188, 0.8365, 0.4591], ["Al", 0.1704, 0.0848, 0.6594], ["O", 0.2192, 0.2441, 0.4865], ["O", 0.2896, 0.1313, 0.77], ["Al", 0.3162, 0.1043, 0.7168], ["Hf", 0.4007, 0.7072, 0.5836], ["N", 0.4377, 0.9054, 0.7715], ["O", 0.0666, 0.2123, 0.6481], ["Al", 0.1765, 0.6318, 0.5257], ["Hf", 0.9566, 0.4925, 0.5914], ["O", 0.56, 0.7638, 0.9575], ["Al", 0.0304, 0.4423, 0.7658], ["O", 0.7013, 0.7596, 0.4904], ["O", 0.4872, 0.3406, 0.6788], ["Al", 0.7118, 0.7127, 0.9551], ["Al", 0.9216, 0.2382, 0.8192], ["N", 0.3824, 0.3905, 0.4517], ["N", 0.1423, 0.6377, 0.4685], ["O", 0.5726, 0.6328, 0.5635], ["O", 0.9755, 0.8561, 0.5551], ["O", 0.586, 0.3173, 0.7674], ["O", 0.0673, 0.1103, 0.5468], ["N", 0.6648, 0.9863, 0.9495], ["N", 0.5275, 0.5654, 0.4795], ["O", 0.4908, 0.1235, 0.6292], ["Al", 0.3214, 0.9898, 0.7931], ["O", 0.7454, 0.6016, 0.8002], ["Al", 0.5496, 0.9909, 0.7421], ["O", 0.8757, 0.9005, 0.4594], ["O", 0.436, 0.0002, 0.9073], ["N", 0.6839, 0.001, 0.7764], ["O", 0.537, 0.4706, 0.8235], ["N", 0.8131, 0.8175, 0.9871], ["Al", 0.7434, 0.0668, 0.5827], ["O", 0.9064, 0.9858, 0.7154], ["O", 0.812, 0.1345, 0.8467], ["O", 0.0525, 0.6056, 0.5582], ["Al", 0.5641, 0.2601, 0.7172], ["N", 0.5216, 0.1661, 0.841], ["O", 0.9381, 0.3984, 0.8083], ["O", 0.5583, 0.9262, 0.6901], ["N", 0.3308, 0.3487, 0.8196], ["O", 0.2188, 0.4379, 0.9462], ["O", 0.1381, 0.9944, 0.6175], ["O", 0.8376, 0.1168, 0.5393], ["Hf", 0.0974, 0.9939, 0.8348], ["O", 0.2078, 0.0479, 0.965], ["Al", 0.1807, 0.1054, 0.5063], ["O", 0.7142, 0.245, 0.6947], ["O", 0.6262, 0.1391, 0.5593], ["Hf", 0.84, 0.7788, 0.5992], ["Al", 0.8179, 0.3066, 0.7323], ["Hf", 0.9901, 0.2191, 0.5878], ["Al", 0.8898, 0.6303, 0.814], ["Al", 0.0583, 0.9619, 0.7407], ["O", 0.8811, 0.9544, 0.9014], ["O", 0.9252, 0.6362, 0.6996], ["Al", 0.4565, 0.9737, 0.6481], ["N", 0.6383, 0.3458, 0.6024], ["O", 0.5506, 0.3288, 0.529], ["N", 0.628, 0.1217, 0.4525], ["N", 0.3054, 0.5439, 0.5448], ["O", 0.8026, 0.6049, 0.5896], ["Hf", 0.1255, 0.3516, 0.6863], ["O", 0.9726, 0.9912, 0.7882], ["Al", 0.505, 0.93, 0.9462], ["O", 0.1045, 0.3658, 0.5876], ["N", 0.8817, 0.3509, 0.5634], ["N", 0.3169, 0.6363, 0.7989], ["O", 0.663, 0.9294, 0.8537], ["Al", 0.867, 0.4954, 0.693], ["Hf", 0.8798, 0.8131, 0.6965], ["O", 0.8643, 0.3703, 0.9814], ["O", 0.3916, 0.3592, 0.9929], ["Al", 0.9817, 0.4392, 0.8616], ["N", 0.1801, 0.3821, 0.7538], ["O", 0.7518, 0.4543, 0.7307], ["O", 0.7496, 0.9167, 0.5812], ["N", 0.3916, 0.8928, 0.9865], ["O", 0.32, 0.0054, 0.6731], ["N", 0.5703, 0.6877, 0.7552], ["Al", 0.3952, 0.1086, 0.8737], ["O", 0.0698, 0.0859, 0.889], ["O", 0.2015, 0.6269, 0.7209], ["Al", 0.5741, 0.6927, 0.5111], ["O", 0.9303, 0.5879, 0.8655], ["Al", 0.7276, 0.913, 0.9022], ["O", 0.297, 0.016, 0.521], ["Al", 0.1654, 0.1476, 0.9283], ["Al", 0.6551, 0.0724, 0.8296], ["Hf", 0.9407, 0.7648, 0.8895], ["O", 0.4368, 0.5477, 0.617], ["Al", 0.441, 0.7464, 0.7832], ["O", 0.2341, 0.779, 0.545], ["Al", 0.5211, 0.2418, 0.5795], ["Hf", 0.6179, 0.5143, 0.7686], ["N", 0.0665, 0.0317, 0.4732], ["O", 0.7221, 0.561, 0.9651], ["Al", 0.4012, 0.2469, 0.6462], ["N", 0.9619, 0.3797, 0.7177], ["O", 0.0475, 0.5036, 0.6497], ["O", 0.929, 0.2983, 0.8768], ["O", 0.022, 0.6014, 0.7831]]}, "structure_after_r2scan": {"lattice_angstrom": [[11.229, 0.0, 0.0], [0.0, 11.229, 0.0], [0.0, 0.0, 32.226]], "sites_fractional": [["Ge", 0.9978, 0.9863, 0.4286], ["Ge", 0.2658, 0.2948, 0.4383], ["Ge", 0.0316, 0.5245, 0.4579], ["Ge", 0.2324, 0.7382, 0.4338], ["Ge", 0.533, 0.0401, 0.4253], ["Ge", 0.7263, 0.2457, 0.4342], ["Ge", 0.49, 0.5031, 0.4305], ["Ge", 0.7741, 0.7853, 0.4421], ["Ge", 0.3579, 0.1339, 0.3935], ["Ge", 0.3674, 0.6291, 0.3876], ["Ge", 0.8749, 0.1321, 0.3911], ["Ge", 0.8871, 0.6204, 0.4003], ["Si", 0.1186, 0.3987, 0.3952], ["Si", 0.1225, 0.8652, 0.3865], ["Si", 0.6259, 0.3847, 0.3888], ["Si", 0.6334, 0.8771, 0.3915], ["Si", 0.2477, 0.9979, 0.3491], ["Si", 0.2467, 0.4974, 0.3483], ["Si", 0.7523, 0.0032, 0.349], ["Si", 0.7563, 0.5069, 0.3507], ["Ge", 0.0077, 0.2598, 0.3505], ["Ge", 0.9925, 0.7429, 0.3484], ["Ge", 0.4995, 0.2521, 0.3496], ["Ge", 0.5036, 0.7545, 0.3489], ["Ge", 0.1264, 0.1236, 0.3049], ["Ge", 0.3736, 0.3764, 0.3049], ["Ge", 0.1264, 0.6236, 0.3049], ["Ge", 0.3736, 0.8764, 0.3049], ["Ge", 0.6264, 0.1236, 0.3049], ["Ge", 0.8736, 0.3764, 0.3049], ["Ge", 0.6264, 0.6236, 0.3049], ["Ge", 0.8736, 0.8764, 0.3049], ["Ge", 0.0014, 0.9986, 0.2604], ["Ge", 0.2486, 0.2514, 0.2604], ["Ge", 0.0014, 0.4986, 0.2604], ["Ge", 0.2486, 0.7514, 0.2604], ["Ge", 0.5014, 0.9986, 0.2604], ["Ge", 0.7486, 0.2514, 0.2604], ["Ge", 0.5014, 0.4986, 0.2604], ["Ge", 0.7486, 0.7514, 0.2604], ["Ge", 0.3736, 0.1236, 0.2168], ["Ge", 0.3736, 0.6236, 0.2168], ["Ge", 0.8736, 0.1236, 0.2168], ["Ge", 0.8736, 0.6236, 0.2168], ["Si", 0.1264, 0.3764, 0.2168], ["Si", 0.1264, 0.8764, 0.2168], ["Si", 0.6264, 0.3764, 0.2168], ["Si", 0.6264, 0.8764, 0.2168], ["Si", 0.2486, 0.9986, 0.1742], ["Si", 0.2486, 0.4986, 0.1742], ["Si", 0.7486, 0.9986, 0.1742], ["Si", 0.7486, 0.4986, 0.1742], ["Ge", 0.0014, 0.2514, 0.1742], ["Ge", 0.0014, 0.7514, 0.1742], ["Ge", 0.5014, 0.2514, 0.1742], ["Ge", 0.5014, 0.7514, 0.1742], ["Ge", 0.1264, 0.1236, 0.1307], ["Ge", 0.3736, 0.3764, 0.1307], ["Ge", 0.1264, 0.6236, 0.1307], ["Ge", 0.3736, 0.8764, 0.1307], ["Ge", 0.6264, 0.1236, 0.1307], ["Ge", 0.8736, 0.3764, 0.1307], ["Ge", 0.6264, 0.6236, 0.1307], ["Ge", 0.8736, 0.8764, 0.1307], ["Ge", 0.0009, 0.9999, 0.0833], ["Ge", 0.2465, 0.2523, 0.0871], ["Ge", 0.0092, 0.4944, 0.087], ["Ge", 0.2449, 0.7463, 0.0828], ["Ge", 0.5026, 0.9976, 0.0897], ["Ge", 0.7533, 0.2435, 0.0849], ["Ge", 0.4978, 0.5021, 0.0842], ["Ge", 0.7544, 0.745, 0.0869], ["Ge", 0.3648, 0.1086, 0.0478], ["Ge", 0.3615, 0.61, 0.0355], ["Ge", 0.8615, 0.1082, 0.0356], ["Ge", 0.8856, 0.6167, 0.0442], ["Si", 0.1293, 0.3733, 0.041], ["Si", 0.1226, 0.8749, 0.0383], ["Si", 0.6417, 0.3838, 0.044], ["Si", 0.6247, 0.8739, 0.0489], ["Si", 0.272, 0.9771, 0.9992], ["Si", 0.272, 0.4487, 0.9923], ["Si", 0.7394, 0.9556, 0.9952], ["Si", 0.7811, 0.4843, 0.9999], ["Ge", 0.9776, 0.2693, 0.0013], ["Ge", 0.9672, 0.7685, 0.9972], ["Ge", 0.4835, 0.2652, 0.019], ["Ge", 0.4794, 0.773, 0.0071], ["O", 0.1947, 0.9176, 0.7825], ["Al", 0.2235, 0.2708, 0.7928], ["Hf", 0.6107, 0.761, 0.695], ["N", 0.0045, 0.7955, 0.6366], ["O", 0.2891, 0.045, 0.8434], ["O", 0.8335, 0.1709, 0.6184], ["Hf", 0.698, 0.8102, 0.8008], ["Al", 0.5067, 0.3237, 0.8152], ["O", 0.7637, 0.7715, 0.906], ["O", 0.0889, 0.2055, 0.8138], ["O", 0.763, 0.799, 0.6521], ["O", 0.2966, 0.2285, 0.9014], ["O", 0.1561, 0.0774, 0.7142], ["Hf", 0.4324, 0.5454, 0.6829], ["O", 0.5379, 0.7396, 0.8313], ["Al", 0.8487, 0.0524, 0.7613], ["Al", 0.758, 0.2996, 0.6403], ["Hf", 0.1364, 0.8516, 0.5952], ["Hf", 0.2893, 0.4151, 0.8847], ["O", 0.8624, 0.2118, 0.7694], ["O", 0.2855, 0.2329, 0.6793], ["O", 0.0087, 0.7374, 0.9452], ["O", 0.2352, 0.718, 0.6243], ["O", 0.831, 0.4438, 0.6457], ["Hf", 0.9445, 0.9925, 0.5186], ["Al", 0.4578, 0.6075, 0.8429], ["O", 0.142, 0.4632, 0.862], ["Hf", 0.1766, 0.7264, 0.771], ["Hf", 0.6514, 0.5356, 0.6112], ["O", 0.4933, 0.1415, 0.7233], ["O", 0.0324, 0.2188, 0.951], ["O", 0.0731, 0.8223, 0.7228], ["O", 0.4569, 0.8651, 0.6131], ["O", 0.7698, 0.8092, 0.7378], ["Al", 0.3416, 0.8779, 0.5105], ["O", 0.3976, 0.5485, 0.8869], ["O", 0.4457, 0.4994, 0.7432], ["Al", 0.3232, 0.4847, 0.7777], ["O", 0.6251, 0.5869, 0.6708], ["Hf", 0.9152, 0.1491, 0.9026], ["O", 0.4692, 0.7977, 0.5268], ["Hf", 0.7455, 0.2919, 0.5358], ["Hf", 0.279, 0.4531, 0.5978], ["O", 0.2743, 0.4684, 0.6632], ["O", 0.8668, 0.7949, 0.8261], ["Hf", 0.4339, 0.446, 0.512], ["O", 0.7837, 0.3226, 0.4771], ["N", 0.3836, 0.3164, 0.5927], ["Hf", 0.1156, 0.6748, 0.6705], ["O", 0.083, 0.8545, 0.8603], ["O", 0.4409, 0.718, 0.687], ["O", 0.3261, 0.8399, 0.4586], ["Al", 0.1825, 0.0962, 0.6603], ["O", 0.2169, 0.2473, 0.4869], ["O", 0.3024, 0.1458, 0.7703], ["Al", 0.3292, 0.1175, 0.7171], ["Hf", 0.4138, 0.7186, 0.584], ["N", 0.448, 0.9195, 0.7704], ["O", 0.0767, 0.2218, 0.6494], ["Al", 0.1874, 0.6415, 0.5271], ["Hf", 0.9666, 0.5007, 0.5924], ["O", 0.5627, 0.7717, 0.9571], ["Al", 0.0422, 0.4567, 0.7659], ["O", 0.7123, 0.7564, 0.4906], ["O", 0.499, 0.3561, 0.679], ["Al", 0.7156, 0.7227, 0.9547], ["Al", 0.9326, 0.2523, 0.819], ["N", 0.3843, 0.3935, 0.4532], ["N", 0.1489, 0.6427, 0.4699], ["O", 0.5855, 0.6414, 0.5638], ["O", 0.9958, 0.8588, 0.555], ["O", 0.5975, 0.3304, 0.7674], ["O", 0.0734, 0.1111, 0.5476], ["N", 0.6664, 0.9939, 0.9507], ["N", 0.5301, 0.5682, 0.4806], ["O", 0.4995, 0.1382, 0.6296], ["Al", 0.3333, 0.0036, 0.7932], ["O", 0.7574, 0.6157, 0.8003], ["Al", 0.5612, 0.0045, 0.7413], ["O", 0.8794, 0.9026, 0.4596], ["O", 0.4427, 0.0151, 0.9085], ["N", 0.6953, 0.0141, 0.7758], ["O", 0.5492, 0.4853, 0.8232], ["N", 0.8143, 0.8246, 0.9885], ["Al", 0.757, 0.0779, 0.5814], ["O", 0.9197, 0.9988, 0.7148], ["O", 0.8241, 0.1474, 0.8464], ["O", 0.0642, 0.6123, 0.5592], ["Al", 0.5769, 0.2739, 0.7169], ["N", 0.5341, 0.181, 0.8419], ["O", 0.9496, 0.4125, 0.8081], ["O", 0.571, 0.9403, 0.6892], ["N", 0.3428, 0.3625, 0.8198], ["O", 0.2248, 0.4517, 0.946], ["O", 0.1516, 0.0073, 0.6182], ["O", 0.8462, 0.1313, 0.5375], ["Hf", 0.1088, 0.0088, 0.8342], ["O", 0.2147, 0.059, 0.9642], ["Al", 0.184, 0.106, 0.5063], ["O", 0.7265, 0.2583, 0.6945], ["O", 0.6361, 0.1482, 0.5607], ["Hf", 0.8584, 0.7874, 0.5984], ["Al", 0.8298, 0.3196, 0.7322], ["Hf", 0.0049, 0.2266, 0.5885], ["Al", 0.9015, 0.645, 0.814], ["Al", 0.0697, 0.9745, 0.7406], ["O", 0.8859, 0.9701, 0.9034], ["O", 0.9383, 0.6487, 0.6997], ["Al", 0.4671, 0.9874, 0.6479], ["N", 0.6512, 0.3574, 0.6019], ["O", 0.5605, 0.335, 0.529], ["N", 0.635, 0.1245, 0.4519], ["N", 0.3163, 0.5537, 0.5458], ["O", 0.8159, 0.6152, 0.5902], ["Hf", 0.1368, 0.3628, 0.6865], ["O", 0.9837, 0.0041, 0.7879], ["Al", 0.5085, 0.9366, 0.946], ["O", 0.1166, 0.373, 0.5893], ["N", 0.8962, 0.358, 0.5642], ["N", 0.329, 0.6502, 0.7992], ["O", 0.6723, 0.9444, 0.8536], ["Al", 0.8803, 0.5079, 0.6931], ["Hf", 0.8936, 0.8257, 0.6959], ["O", 0.8687, 0.3786, 0.9824], ["O", 0.3879, 0.3586, 0.9908], ["Al", 0.9916, 0.4538, 0.8614], ["N", 0.1921, 0.397, 0.7542], ["O", 0.7651, 0.4673, 0.7311], ["O", 0.7821, 0.9301, 0.5748], ["N", 0.394, 0.8987, 0.9862], ["O", 0.332, 0.0176, 0.6737], ["N", 0.5838, 0.7037, 0.7548], ["Al", 0.4063, 0.1227, 0.8737], ["O", 0.0781, 0.1, 0.8887], ["O", 0.2164, 0.6413, 0.7206], ["Al", 0.5822, 0.6953, 0.5111], ["O", 0.9403, 0.6025, 0.8657], ["Al", 0.7329, 0.9276, 0.9025], ["O", 0.3058, 0.0223, 0.5199], ["Al", 0.174, 0.1606, 0.9275], ["Al", 0.666, 0.0865, 0.8289], ["Hf", 0.9471, 0.7801, 0.8895], ["O", 0.4497, 0.5603, 0.6176], ["Al", 0.453, 0.7605, 0.7823], ["O", 0.2471, 0.7873, 0.5451], ["Al", 0.5326, 0.2532, 0.5798], ["Hf", 0.6304, 0.5292, 0.7685], ["N", 0.0694, 0.0293, 0.475], ["O", 0.7267, 0.5705, 0.965], ["Al", 0.4127, 0.2623, 0.6465], ["N", 0.9743, 0.3918, 0.718], ["O", 0.0588, 0.513, 0.6505], ["O", 0.9379, 0.3134, 0.8768], ["O", 0.0353, 0.6162, 0.7836]]}, "definitions": "The barrier for holes is the channel's valence edge less the insulator's, and that for electrons is the insulator's conduction edge less the channel's. By our own rule, the glass's valence edge passes over one filled level for every 20 anions, which in oxides usually puts it 0.2 to 0.7 eV under the highest, and with nitrogen can put it further. Its conduction edge passes over up to as many empty levels that are spread over fewer than ten atoms.", "run_times": ["r²SCAN and HSE06 on the channel's crystal in our DFT code (8 atoms): 227 s on 16 vCPUs (AMD EPYC).", "melt, quench and vibrations of the glass with PET-MAD, 6 runs (115 atoms): 997 to 3,422 s each on 4 vCPUs (AMD EPYC, Intel Xeon).", "r²SCAN relaxation of the glass in our DFT code, 6 runs (115 atoms): 173 to 514 s each on 16 vCPUs (AMD EPYC, Intel Xeon).", "levels of the glass in our DFT code, once with HSE06 and twice with dielectric-dependent PBE0, 6 runs (115 atoms): 279 to 672 s each on 16 vCPUs (AMD EPYC, Intel Xeon).", "melt and quench of the insulator on the channel with PET-MAD, 10 runs (242 atoms): 697 to 1,154 s each on 16 vCPUs (AMD EPYC, Intel Xeon).", "r²SCAN relaxation of the stack in our DFT code, 10 runs (242 atoms): 230 to 758 s each on 16 vCPUs (AMD EPYC, Intel Xeon)."]}